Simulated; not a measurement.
{"formula": "Ti2IrAuAl2", "space_group": "P-6m2", "property": "magnetic ground state among collinear orders", "method": {"name": "r²SCAN", "program": "dft", "known_error": "On metals with no moment on V to Ni or in an f shell in our tests, it told rightly whether a magnet has a net moment or is an antiferromagnet in 4 of 7, gave moments to 7 of 18 that have no magnetic order, and made weak magnets' moments several times too large. Its competing phases and elements may have used any of our builds. Put on one zero, their energies agreed within 0.13 meV per atom in nine of ten, but about one magnetic run in fifty ended in another state."}, "notes": ["The moments are spins alone, and a site's is that within a sphere whose radius is about 0.4 of its atom's shortest bond.", "The values with spin–orbit coupling rest on a further run, with no atom moved and the spins started along c. All the others leave it out.", "r²SCAN can give a metal moments that are too large, or that the real one lacks, and can choose the wrong order."], "caution": "Some of these results are doubtful; see the notes after them.", "values": {"magnetic_order": "antiferromagnetic", "kind_of_order_is_decided_in_this_method": true, "net_moment_μB_per_formula_unit": 0.0, "site_moments_μB": {"Ti": [0.44, -0.44], "Ir": [0.05, -0.05]}, "with_spin_orbit": {"sizes_of_spin_moments_μB": {"Ti": 0.44}}, "without_it_on_the_same_k_points": {"sizes_of_spin_moments_μB": {"Ti": 0.45}}, "list_of_orders": [{"order": "the ground state's order (spins opposed in all of the Ti–Ti pairs at 3.01 Å and none at 4.40 Å)", "energy_meV_per_magnetic_atom": -17.0}, {"order": "spins opposed in all of the Ti–Ti pairs at 3.01 Å and 2/3 at 4.40 Å", "energy_meV_per_magnetic_atom": -14.8}, {"order": "spins opposed in none of the Ti–Ti pairs at 3.01 Å and 2/3 at 4.40 Å", "energy_meV_per_magnetic_atom": -2.3}, {"order": "parallel spins", "energy_meV_per_magnetic_atom": 0}]}, "structure": {"cell": {"a": 4.408, "c": 5.56}, "sites": [["Ti", "2g", 0, 0, 0.2308], ["Ir", "1c", "1/3", "2/3", 0], ["Au", "1f", "2/3", "1/3", 0.5], ["Al", "1d", "1/3", "2/3", 0.5], ["Al", "1e", "2/3", "1/3", 0]], "relaxed_in": "r²SCAN", "starting_structure": "a calculated one from the Open Quantum Materials Database"}, "ground_state": {"method": "r²SCAN", "program": "dft", "energy_above_hull_meV_per_atom": 58}, "notes_on_the_results": {"notes": ["By their coarse meshes of k-points, the list's energies can be several meV off.", "Spins are parallel out to 2.57 Å, and opposed in all of the Ti–Ti pairs at 2.99 Å. The spins form (001) layers 2.6 to 3.0 Å apart, two up and two down.", "This is the lowest state found from nine collinear starts. The list's distances and energies, per Ti, are from rougher runs with fewer k-points, on the structure relaxed from parallel spins. With the two compared states relaxed and with the full k-points, this state lies 19.7 meV per Ti below parallel spins. The list leaves out the state without moments, which lies at +42."]}}